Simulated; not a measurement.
{"title": "H• breaking the Ge–Si back bond of (*Si)₂(*SiCl)GeCl, from the Ge side, on Si₀.₅Ge₀.₅(100)-(2×1), with one Cl on each dimer atom, at site 2", "sort": "a radical's attack on a back bond", "process": "chemical etching, by neutral molecules or atoms in a vacuum, with no ions, light or solvent", "equation": "(*Si)₂(*SiCl)GeCl + H(g) → (*Si)(*SiCl)GeHCl + *Si•", "notation": "A star marks an atom that is bound to the rest of the solid, a dot a dangling bond, and (g) one molecule or atom in the gas.", "surface": "Si₀.₅Ge₀.₅(100)-(2×1), with one Cl on each dimer atom.", "molecules": ["H, hydrogen atom"], "series": [{"series": "A radical breaks one of a surface atom's bonds (the surface: Si₀.₅Ge₀.₅(100)-(2×1), with one Cl on each dimer atom; the site: 2; the bond: to *Si (a back bond); the atom's end groups: Cl; the atom's bonds to the solid: 3; the atom that the radical attacks: the reacting one)", "what_changes": "the etchant", "here": "H"}, {"series": "A radical breaks one of a surface atom's bonds (the etchant: H; the surface: Si₀.₅Ge₀.₅(100)-(2×1), with one Cl on each dimer atom; the site: 2; the atom's end groups: Cl; the atom's bonds to the solid: 3; the atom that the radical attacks: the reacting one; the kind of bond: one to the solid)", "what_changes": "the bond", "here": "to *Si (a back bond)"}, {"series": "A radical breaks one of a surface atom's bonds (the etchant: H; the atom's end groups: Cl; the atom's bonds to the solid: 3; the atom that the radical attacks: the reacting one; the kind of bond: one to the solid)", "what_changes": "the surface and its site, and where an atom has unlike bonds the one that breaks", "here": "Si₀.₅Ge₀.₅(100)-(2×1), with one Cl on each dimer atom; site 2; (*Si)₂(*SiCl)GeCl; bond to *Si (a back bond)"}, {"series": "A radical breaks one of a surface atom's bonds (the etchant: H; the surface: Si₀.₅Ge₀.₅(100)-(2×1), with one Cl on each dimer atom; the site: 2; the atom's end groups at first: Cl; the atom that the radical attacks: the reacting one; the kind of bond: one to the solid; the earlier steps' gas: Cl₂)", "what_changes": "the number of earlier steps on that atom, and where an atom has unlike bonds the one that breaks", "here": "0, (*Si)₂(*SiCl)GeCl, bond to *Si (a back bond)"}, {"series": "A radical breaks one of a surface atom's bonds (the etchant: H; the surface: Si₀.₅Ge₀.₅(100)-(2×1), with one X on each dimer atom; the site: atom 50, (*Si)₂(*SiX)GeX; the bond: to *Si (a back bond); the atom's end groups: X; the atom's bonds to the solid: 3; the atom that the radical attacks: the reacting one)", "what_changes": "the halogen X", "here": "Cl"}], "method": {"slab": "The slab was cut from the bulk crystal, with 7 atomic layers and an H-capped back. The lowest 2 layers and their H are held. For this record DFT relaxed all but the 32 held atoms of the slab's 80 (Ge₂₈Si₂₈H₁₆Cl₈), in a periodic cell of 11.07 by 11.07 Å at 90° (1.22 nm²) that is 27.5 Å high. The cell's sides and the held atoms' places were set beforehand, with our DFT code, another plane-wave PAW code.", "dft": "Plane-wave PAW DFT in VASP 6.6.1, with a cutoff of 500 eV, a 2×2 mesh of k-points shifted from Γ by 0.5 and 0.5 of a step, Gaussian smearing of 0.01 eV and a dipole correction. Each gas is one molecule in a box, at the same cutoff. The PAW datasets are VASP's Cl_h, Ge_GW, Ge_d, H_GW and Si, whose projectors are applied in real space on slabs. Of an element's two, the one with the d shell as valence is for its atoms in the bonds that the search named, those that leave, those bound to N, O or F before the step, and a gas's. Structures were converged on r²SCAN+rVV10's own forces, to 0.03 eV/Å unless a doubt says otherwise, by our optimiser, in which a learned potential only chooses the next point. Each energy is then a single point from a fresh start, with its total moment held at a whole number. Where a closed shell on a slab had orbitals that polarise easily, or a narrow gap, a start with opposed moments was tried too, and a triplet if that won, if the gap was narrow or, in r²SCAN+rVV10, if one atom had filled and empty levels close together. A molecule with a small gap was tried at other total moments. Other methods began from r²SCAN+rVV10's moments, and on a slab kept an open shell's total. The lowest state is given, and that search can miss a lower one. The values in HSE06-D3(BJ), rev-vdW-DF2 and RPBE are such single points on r²SCAN+rVV10's structures, and not those methods' own minima or saddles. RPBE has no dispersion term, so can put a state that dispersion binds, as it does a large adsorbed molecule, far too high. Short launches in RPBE start each run, seed its spins, and print the charges of r²SCAN+rVV10's orbitals, which they then hold still. Their energies and forces, of which VASP can warn, aren't used. HSE06's exact exchange is on VASP's coarser grid (PRECFOCK = Fast), which by an estimate puts about 1% of such cases off by 0.02 to 0.05 eV, or over 10% of a small value.", "search": "Paths were searched with the potential PET-MAD (PET-MAD-S 1.6, learned from r²SCAN without spin), with D3(BJ) added. From 2 choices of reacting atoms it relaxed 80 poses with the bonds half made, tried to climb from 5 of them to saddles, and drove the bonds from 26 other starts, and found 0 paths. The lowest paths, if any, were then tried in DFT. A lower path, or another reaction altogether, may exist. Any barrier between the gas and the path's start wasn't searched for in DFT. Beside those counts, a second search from 25 new starts, with another learned potential, offered DFT no further path. Paths that begin after some other reaction were refused. The lowest product was also sought by a second search, from new starts. Products with no other broken bond were also sought from every side of the bond. The searches for paths gave DFT none of this step. In a further try DFT led the etchant to the bond along 5 open lines, which PET-MAD had helped to choose. On a line, one of the etchant's atoms was held near points 0.2 Å apart while the rest relaxed roughly, and was then let go. Saddles were sought freely from the humps of any line that ended as asked. Of 5 starts, 1 gave the step's new bonds with no other change, and 4 took the etchant to another atom or bond. The path that is given came from that try.", "clusters": "A value “on a cluster” is the slab's in HSE06-D3(BJ), plus the named method's less HSE06-D3(BJ)'s on H16ClGe3Si6, which is cut from each structure around the reacting atoms, with H on its 15 cut bonds. A gas is its own cluster. Those runs are PySCF's, all-electron and scalar-relativistic (X2C), with density fitting and no counterpoise correction. The functionals are in x2c-TZVPPall with added diffuse functions, and the VV10 and rVV10 terms are evaluated on densities that were converged without them. Whatever the cluster leaves out, such as most of a molecule's binding by dispersion, stays the hybrid's. As a test of the cut, the change from r²SCAN+rVV10 to HSE06-D3(BJ) in the reaction energy differs by 0.03 eV between cluster and slab, or 3% of that value. In six steps of deposition, ωB97M-V's values on a cluster lay a mean 0.07 eV (6%) from its values on the whole slab in our DFT code, mostly binding more, and 0.19 eV (25%) for one adsorption.", "zero_point_terms": "They are harmonic, from the vibrations of 9 atoms at and around the reacting bonds, with all the others held. DFT's are from central differences of 0.03 Å, which soften the turning of an X–H, so that a free H₂'s or HF's reads up to about 200i cm⁻¹. "}, "known_errors": ["For five abstractions of H from silanes and germane by H or Br atoms in the gas, whose measured activation energies are 0.03 to 0.22 eV, r²SCAN+rVV10 and HSE06-D3(BJ) gave no barrier, and CCSD(T) on r²SCAN+rVV10's paths was 67% too low, so all missed our mark. The highest step of one atom's removal didn't predict the measured activation energies of eight whole etches of Si and SiO₂, and missed our mark. Three of those, all by halogens or their atoms, had a stage for which no path to a stable product was found, and the other five were off by 0.8 eV on average (about 80%). These checks, and any counts of repeated searches, are from calculations in our DFT code, another code. The quickest 26 of 28 steps that were searched afresh in both codes had the same sort of outcome, though in one a search found only a part of the path. Their r²SCAN+rVV10 barriers and other energies differed by a mean 0.018 eV (under 2%), and by at most 0.05 eV but for two reaction energies (0.13 and 0.28 eV), whose searches probably found different products. The other 2 weren't compared.", "In a random 44 steps with a whole barrier, a harder search from another seed moved that by a mean 0.04 eV (3%), and lowered no highest saddle by over 0.05 eV, but in two it found only a barrier 0.3 or 0.5 eV (5 or 48%) higher. Of eight with a partial or stray path, it lowered one by 1.05 eV (75% of those barriers' mean). Of 11 with no barrier, it gave a saddle in one. ", "Energies are electronic ones, extrapolated to no smearing, with no zero-point, thermal or entropy terms and no spin–orbit coupling. They hold for this slab and coverage, and the slab's size wasn't varied for this case."], "doubts": ["Semilocal DFT spreads an unpaired electron too widely, which usually lowers a radical's barriers, and can remove them.", "The alloy is one random arrangement, with each layer half Ge and every dimer Si–Ge, whereas Ge gathers at a real face."], "reacting_bonds": {"mechanism_searched": "The radical binds to the reacting Ge atom, and the bond parts. An attack on the bond's other atom is another step.", "site_and_mechanism": "directly", "bonds_to_form": ["Ge50–H81"], "bonds_to_break": ["Ge50–Si42"]}, "outcome": "No barrier was found along this path. DFT followed it to the reacted state. It starts 0.07 eV below the reactants apart, with the gas's nearest atom 3.2 Å from one of the surface's. The etchant was led in along one line, and was let go 2.0 Å from the atom at which it was aimed. From any point to a later one the energy rose by no more than 0.04 eV. A free etchant may well be drawn to another atom first.", "values": [{"quantity": "barrier from the path's start to its end", "definition": "No saddle was found, in r²SCAN+rVV10. The other methods didn't test that.", "eV": {"r²SCAN+rVV10": 0.0}}, {"quantity": "reaction energy", "definition": "The energy of the path's end less that of the reactants apart. It's negative where the step releases energy. The product is the minimum in which this path ends, and may not be the lowest.", "eV": {"r²SCAN+rVV10": -0.81, "HSE06-D3(BJ)": -0.74, "rev-vdW-DF2": -0.91, "RPBE": -0.52, "ωB97M-V on a cluster": -0.77}, "agreement": "The slab's 3 methods with dispersion agree on the sign, and span 0.17 eV, or 21% of r²SCAN+rVV10's value. RPBE, without dispersion, has the same sign as r²SCAN+rVV10.", "zero_point_term_to_add_eV": {"r²SCAN+rVV10": 0.19}}, {"quantity": "reaction energy to the lowest product found", "definition": "The step's energy, to the lowest product of a separate search over sites and conformers, which a learned potential proposed and DFT relaxed. No path to that product was calculated. This case's series take this value. Its route or site: directly. In it Si42 is bonded to H81, Si49, Si34 and Si37; Ge50 is bonded to H81, Cl74, Si47 and Si53; H81 is bonded to Si42 and Ge50. Unlike in the equation, its radical bridges the parted bond.", "eV": {"r²SCAN+rVV10": -0.89, "HSE06-D3(BJ)": -0.71, "rev-vdW-DF2": -1.01, "RPBE": -0.78}, "agreement": "The slab's 3 methods with dispersion agree on the sign, and span 0.30 eV, or 34% of r²SCAN+rVV10's value. RPBE, without dispersion, has the same sign as r²SCAN+rVV10."}], "states": {"about": "All of these are r²SCAN+rVV10's, unless a key names another method. An atom's number is its place in the cell, and a bonded neighbour is any atom within about 1.3 times the sum of the covalent radii, which at a saddle can be a mere contact. Energies count from the surface before the step, with any arriving gas far away. Stiff vibrations are the harmonic ones above 1300 cm⁻¹, of the atoms around the reacting bonds alone. An atom's moment is that within its Voronoi cell. A slab's gap and edges are those of the whole thin slab at its k-points, surface states and underside included, so they aren't the material's own. Those points omit Γ, so they can overstate even the slab's gap, and serve only to compare states. The dipole is the whole cell's, and is positive where its positive end is on top. Bader's charges are left out where their basins were doubtful, and on a slab with covalent bonds between like atoms, where their signs can mislead. Hirshfeld's are on another scale, and are usually several times smaller. ", "in_order": [{"state": "the surface before the step", "is": "a minimum", "lengths_Å": {"Ge50–Si42": 2.41}, "bonded_neighbours_Å": {"Si42": "Si49 2.36, Si37 2.36, Si34 2.38, Ge50 2.41", "Ge50": "Cl74 2.16, Si47 2.40, Si42 2.41, Si53 2.46"}, "hirshfeld_charges_e": {"Si42": -0.01, "Ge50": 0.1}, "gap_eV": {"r²SCAN+rVV10": 1.48, "HSE06-D3(BJ)": 1.89}, "band_edges_from_the_vacuum_eV": {"r²SCAN+rVV10": {"highest_filled": -6.3, "lowest_empty": -4.82}, "HSE06-D3(BJ)": {"highest_filled": -6.59, "lowest_empty": -4.69}}, "dipole_e_Å": -0.9}, {"state": "the arriving gas", "is": "an atom of H", "bonded_neighbours_Å": {"H81": "none"}, "hirshfeld_charges_e": {"H81": 0.0}, "moments_muB": {"molecule": 1.0, "H81": 1.0}}, {"state": "the path's start", "is": "no minimum, but the outer end of the line along which the etchant was led", "energy_eV": -0.07, "lengths_Å": {"Ge50–H81": 4.31, "Ge50–Si42": 2.41}}, {"state": "the path's end", "is": "a minimum", "energy_eV": -0.81, "lengths_Å": {"Ge50–H81": 1.54, "Ge50–Si42": 3.47}, "stiff_vibrations_per_cm": [2066], "bonded_neighbours_Å": {"Si42": "Si37 2.34, Si49 2.34, Si34 2.35", "Ge50": "H81 1.54, Cl74 2.18, Si47 2.42, Si53 2.43", "H81": "Ge50 1.54"}, "hirshfeld_charges_e": {"Si42": 0.01, "Ge50": 0.14, "H81": -0.06}, "moments_muB": {"cell": 1.0, "Si42": 0.58}, "gap_eV": {"r²SCAN+rVV10": 0.8, "HSE06-D3(BJ)": 1.12}, "dipole_e_Å": -0.85}]}, "structures": {"about": "Positions in Å of the reacting groups and the atoms that hold them, with the vacuum along +z. The minima and saddles are r²SCAN+rVV10's. The slab is periodic in its plane, so two bonded atoms may be printed a cell apart.", "the path's start": "Si34 5.53 8.31 12.64; Si37 8.28 5.54 12.38; Si42 6.97 6.84 13.85; Si47 9.77 9.63 13.90; Si49 6.03 5.10 15.13; Ge50 8.82 7.77 15.08; Si53 10.55 6.03 15.16; Cl74 8.23 8.31 17.10; H81 10.91 8.47 18.78", "the path's end": "Si34 5.51 8.30 12.63; Si37 8.27 5.57 12.39; Si42 6.89 6.81 13.81; Si47 9.81 9.62 13.95; Si49 6.02 5.10 15.13; Ge50 9.51 8.02 15.73; Si53 10.65 5.94 15.21; Cl74 7.54 8.11 16.67; H81 10.40 8.51 16.89"}, "run_times": ["search for the step's paths with the learned potential PET-MAD and D3(BJ), 2 runs (81 atoms): 598 to 1,518 s each on 16 vCPUs (AMD EPYC, Intel Xeon).", "starts for a second search with the learned potential PET-MAD and D3(BJ), 2 runs (81 atoms): 85 to 147 s each on 8 vCPUs (AMD EPYC, Intel Xeon).", "searches for saddles and their ends with a learned potential, and not DFT, 2 runs (81 atoms): 40 to 104 s each on one shared H100.", "search for the lowest product with the learned potential PET-MAD and D3(BJ) (81 atoms): 229 s on 16 vCPUs (AMD EPYC).", "single points on a second search's paths with the learned potential PET-MAD and D3(BJ) (81 atoms): 22 s on 4 vCPUs (AMD EPYC).", "single points of a molecule or a capped cluster in HSE06-D3(BJ), ωB97M-V, r²SCAN+rVV10, in a triple-zeta basis, in PySCF, 6 runs (25 to 29 atoms): 198 to 1,376 s each on 16 vCPUs (AMD EPYC, Intel Xeon).", "single points of a molecule or a capped cluster in HSE06-D3(BJ), ωB97M-V, r²SCAN+rVV10, in a triple-zeta basis, in PySCF (1 atoms): 7 s on 8 vCPUs (Intel Xeon).", "search for open lines to the bond with the learned potential PET-MAD and D3(BJ) (81 atoms): 242 s on 16 vCPUs (AMD EPYC).", "first guesses at the step's saddles with the learned potential PET-MAD and D3(BJ) (81 atoms): 184 s on 16 vCPUs (AMD EPYC).", "relaxations with a learned potential, and not DFT (81 atoms): 15 s on one shared H100.", "checks of the proposed structures with the learned potential PET-MAD and D3(BJ) (81 atoms): 17 s on 8 vCPUs (AMD EPYC).", "search for an intact product with the learned potential PET-MAD and D3(BJ) (81 atoms): 257 s on 16 vCPUs (AMD EPYC)."]}